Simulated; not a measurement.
{"material": "HfO2 with Dy on 6.25% of the cation sites and compensating vacancies on 1.56% of the O sites, stress-free", "series": ["HfO2 with 2 X on cation sites and 1 anion vacancy, in a cell of 32 formula units, stress-free: the element X changes", "Fluorite oxides with 2 Dy on cation sites and 1 anion vacancy, in a cell of 32 formula units, stress-free: the host changes", "HfO2 with 2n Dy on cation sites and n anion vacancies, in a cell of 32 formula units, stress-free: the number n changes"], "method": "Plane-wave PAW DFT in our DFT code, with static nuclei, in a neutral periodic cell of 32 formula units, Hf30Dy2O63. Structures were searched with the learned potential PET-MAD, which also proposed the steps, and relaxed on r²SCAN+rVV10's forces at the k-point (¼, ¼, ¼). Values in r²SCAN, PBEsol and LDA are each relaxed again in that functional, on its own lattice, and HSE06's are single points on the r²SCAN+rVV10 structures. Energies, gaps and charges are taken on four k-points that include Γ, after a search for lower electronic states, which also tries spin in the main method, and in the others if the gap is narrow. A gap is between the last filled and the first empty level there, a defect's included. The smooth cutoff is centred at 570 eV, or 510 eV in HSE06. The cell's edges are free and its angles held. The polar phase's long axis is a, its polar and spacer layers alternate along b, and its polar axis is c. Space groups are those of the pure oxides. The starting state was tested for a plateau by relaxing its atoms further, towards 0.001 eV/Å, and then its cell if they moved, and any fall of over 0.5 meV per formula unit was kept. The reversed states and any minimum on a route weren't tested so. The cations are in one fixed quasi-random arrangement. The 4f shell of Dy is held in the core. Coordinations are Hoppe's effective ones, with their weighted bond lengths. The dopants' and vacancies' sites aren't searched again in the reversed state, so it can differ in energy. Uniform reversal is a climbing elastic band on which the rows of anions along c are held in step, as is the ions' net shift along a and b. The atoms are otherwise free. A barrier is its top over the starting state. That top wasn't tested for a second unstable direction, so a lower way may lie beside it. The polarisation is half the charge that a reversal moves along c, by Berry phases. Those phases, and the images' and the reversed state's energies, are at (¼, ¼, ¼). The steepest slope is the field along c at which the band's own path would run downhill throughout. Nothing is relaxed in a field, so it only estimates the intrinsic coercive field. Real films switch by nuclei and moving walls, at lower fields. The free path holds no atoms, and its barrier depends on the cell's size. It was searched with PET-MAD, on which its way between the saddles rests. The other methods have only the saddle that is highest in the main one.", "known_errors": ["The checks against measurements give mean differences, for r²SCAN+rVV10 unless another method is named. Our marks were set beforehand. A value's is in brackets, and changes between compositions or stresses have to be within 50% of their size, with 80% going the right way.", "The polarisation by the tetragonal route, against spontaneous ones inferred from Y-doped HfO2 films: 12% off on 3 values (mark 20%). This met our marks.", "That polarisation, against √3 times the remanent one of (111) HfO2 films with Ce, Y or Zr: 2.1 times as large on 5 values (mark 20%); the changes are 46% off; 2 of 2 go the right way. This missed our marks. A remanent value counts only the part of a film that is polar and switches.", "The steepest slope of a uniform reversal's energy against its polarisation, on the route where it's least, against the coercive fields along c of (111) HfO2 films with Ce, Y or Zr: 7.7 times as large on 5 values (mark 50%). This missed our marks. Films switch by nuclei and moving walls.", "Barriers have no measured values. Other dopants weren't checked, nor the effects of vacancies or strain.", "VASP's r²SCAN+rVV10 differs by 4% on 22 barriers (of 74 meV per formula unit on average).", "In undoped crystals, on 24 barriers (of 106 meV per formula unit on average), the differences from the RPA are 5% for r²SCAN+rVV10, 7% for r²SCAN, 5% for PBEsol, 9% for LDA and 12% for HSE06.", "The free path is searched twice, the second time harder, and the lower sound one is kept. ", "Our DFT code warns that the Berry phases' mesh is coarse, but 2×2×4 k-points changed 15 polarisations by 0.3% at most.", "Another quasi-random arrangement of the dopants changed 48 uniform barriers by 11% on average, and 37 meV per formula unit at most."], "starting_state": {"r²SCAN+rVV10": {"a_b_c_A": [5.247, 5.034, 5.073], "volume_per_cation_site_A3": 33.5, "by_element": {"Dy": {"coordination": 6.4, "bond_A": 2.266, "bader_charge_e": 2.19}, "Hf": {"coordination": 6.7, "bond_A": 2.129, "bader_charge_e": 2.73}, "O": {"coordination": 3.4, "bond_A": 2.133, "bader_charge_e": -1.37}}, "mean_anion_shifts_from_fluorite_A": {"tetragonal_along_a": 0.343, "polar_along_c": 0.274, "antipolar_along_c": 0.274}}, "gap_eV": {"r²SCAN+rVV10": 3.8, "HSE06": 4.92}}, "uniform_reversal": {"by the tetragonal structure": {"motion": "The threefold oxygens go back through their fluorite sites, and the same layers end polar.", "barrier_meV_per_formula_unit": {"r²SCAN+rVV10": 67.8, "r²SCAN": 66.9, "PBEsol": 63.0, "LDA": 60.8, "HSE06": 62.3}, "polarisation_uC_per_cm2": {"r²SCAN+rVV10": 49.1, "r²SCAN": 47.5, "PBEsol": 49.6, "LDA": 51.8}, "steepest_slope_as_a_field_there_and_back_MV_per_cm": {"r²SCAN+rVV10": [16.5, 12.6], "r²SCAN": [15.9, 12.0], "PBEsol": [15.5, 11.9], "LDA": [16.7, 12.0]}, "reversed_state's_energy_meV_per_formula_unit": {"r²SCAN+rVV10": 19.5, "r²SCAN": 19.0, "PBEsol": 17.1, "LDA": 17.3}, "r²SCAN+rVV10": {"tetragonal_minimum": "a distorted one, in which only 34% of the Hf and Zr that could have eight bonds keep them", "anions'_mean_travel_against_the_cations_A": 0.536, "effective_charge_of_an_anion_over_that_travel_e": -1.95, "images": {"charge_switched_uC_per_cm2": [0.0, 6.5, 13.1, 20.4, 28.5, 37.2, 43.0, 52.9, 68.6, 75.6, 83.5, 91.2, 98.2], "energy_meV_per_formula_unit": [0.0, 9.8, 31.9, 52.3, 59.6, 53.7, 48.1, 55.7, 67.8, 64.0, 49.4, 29.4, 19.5], "largest_force_left_eV_per_A": 0.04}}, "top": {"r²SCAN+rVV10": {"a_b_c_A": [5.207, 5.075, 5.079], "volume_per_cation_site_A3": 33.55, "by_element": {"Dy": {"coordination": 6.9, "bond_A": 2.28, "bader_charge_e": 2.2}, "Hf": {"coordination": 6.3, "bond_A": 2.124, "bader_charge_e": 2.73}, "O": {"coordination": 3.2, "bond_A": 2.132, "bader_charge_e": -1.37}}, "mean_anion_shifts_from_fluorite_A": {"tetragonal_along_a": 0.281, "polar_along_c": -0.095, "antipolar_along_c": -0.079}}, "gap_eV": {"r²SCAN+rVV10": 4.34, "HSE06": 5.47}}}, "with the layers changing roles": {"motion": "The spacer layers turn polar as the polar ones turn into spacers. Halfway is the Pbcn structure, or the tetragonal one where the antipolar shift vanishes.", "barrier_meV_per_formula_unit": {"r²SCAN+rVV10": 95.7, "r²SCAN": 68.7, "PBEsol": 92.1, "HSE06": 56.3}, "HSE06_along_the_band": {"about": "The r²SCAN+rVV10 top is image 8, where the start is 0. HSE06 was run on each inner image whose r²SCAN+rVV10 energy over the start is positive and exceeds 80% of HSE06's at that top, and its highest counts as its top. Its own path wasn't relaxed.", "energy_by_image_meV_per_formula_unit": {"2": 32.1, "3": 47.5, "4": 41.4, "5": 34.1, "6": 32.4, "7": 40.6, "8": 52.1, "9": 56.3, "10": 42.3}}, "another_way": "In r²SCAN+rVV10 this band keeps an antipolar shift halfway, as the Pbcn structure does. A second band to the same state, begun by the tetragonal structure, has a barrier of 66.0 meV per formula unit. So this route's other values aren't for the lowest way to that state.", "polarisation_uC_per_cm2": {"r²SCAN+rVV10": 49.5, "r²SCAN": 47.1, "PBEsol": 49.2, "LDA": 51.5}, "steepest_slope_as_a_field_there_and_back_MV_per_cm": {"r²SCAN+rVV10": [17.2, 14.8], "r²SCAN": [13.7, 11.5], "PBEsol": [16.4, 14.0]}, "reversed_state's_energy_meV_per_formula_unit": {"r²SCAN+rVV10": 16.8, "r²SCAN": 16.3, "PBEsol": 16.9, "LDA": 18.2}, "no_field": "In LDA the band takes another way, or is too irregular for one.", "antipolar_shift_near_halfway_A": {"r²SCAN+rVV10": 0.36, "r²SCAN": 0.37, "PBEsol": 0.35, "LDA": 0.01}, "r²SCAN+rVV10": {"anions'_mean_travel_against_the_cations_A": 0.541, "effective_charge_of_an_anion_over_that_travel_e": -1.94, "images": {"charge_switched_uC_per_cm2": [0.0, 9.7, 20.1, 30.4, 40.8, 45.1, 48.5, 51.9, 57.9, 67.0, 77.7, 88.9, 98.9], "energy_meV_per_formula_unit": [0.0, 15.4, 51.8, 80.7, 90.2, 89.5, 89.6, 92.6, 95.9, 88.3, 61.9, 29.1, 16.8], "largest_force_left_eV_per_A": 0.06}}, "top": {"r²SCAN+rVV10": {"a_b_c_A": [5.515, 5.019, 5.143], "volume_per_cation_site_A3": 35.59, "by_element": {"Dy": {"coordination": 5.8, "bond_A": 2.26, "bader_charge_e": 2.21}, "Hf": {"coordination": 5.7, "bond_A": 2.082, "bader_charge_e": 2.73}, "O": {"coordination": 2.9, "bond_A": 2.09, "bader_charge_e": -1.37}}, "mean_anion_shifts_from_fluorite_A": {"tetragonal_along_a": 0.47, "polar_along_c": -0.049, "antipolar_along_c": 0.312}}, "gap_eV": {"r²SCAN+rVV10": 3.96, "HSE06": 5.1}}}, "across the cation planes": {"motion": "The threefold oxygens go on through a plane of cations, by the Pbcm structure. That moves charge the opposite way to the other two routes.", "barrier_meV_per_formula_unit": {"r²SCAN+rVV10": 162.5, "r²SCAN": 174.3, "PBEsol": 163.1, "LDA": 160.7, "HSE06": 190.7}, "polarisation_uC_per_cm2": {"r²SCAN+rVV10": 67.1, "r²SCAN": 68.3, "PBEsol": 67.0, "LDA": 66.8}, "steepest_slope_as_a_field_there_and_back_MV_per_cm": {"r²SCAN+rVV10": [18.6, 17.9], "r²SCAN": [19.3, 19.0], "PBEsol": [19.0, 18.4], "LDA": [19.4, 18.7]}, "reversed_state's_energy_meV_per_formula_unit": {"r²SCAN+rVV10": 3.3, "r²SCAN": 3.4, "PBEsol": 3.1, "LDA": 2.9}, "r²SCAN+rVV10": {"anions'_mean_travel_against_the_cations_A": 0.701, "effective_charge_of_an_anion_over_that_travel_e": -2.03, "images": {"charge_switched_uC_per_cm2": [0.0, 7.6, 17.8, 31.3, 48.1, 67.0, 85.9, 102.8, 116.8, 127.0, 134.2], "energy_meV_per_formula_unit": [0.0, 10.2, 47.1, 95.5, 142.3, 162.4, 143.0, 95.2, 43.5, 12.1, 3.3], "largest_force_left_eV_per_A": 0.07}}, "top": {"r²SCAN+rVV10": {"a_b_c_A": [5.278, 4.985, 4.985], "volume_per_cation_site_A3": 32.79, "by_element": {"Dy": {"coordination": 6.3, "bond_A": 2.287, "bader_charge_e": 2.19}, "Hf": {"coordination": 6.1, "bond_A": 2.113, "bader_charge_e": 2.71}, "O": {"coordination": 3.1, "bond_A": 2.107, "bader_charge_e": -1.36}}, "mean_anion_shifts_from_fluorite_A": {"tetragonal_along_a": 0.355, "polar_along_c": 0.614, "antipolar_along_c": 0.614}}, "gap_eV": {"r²SCAN+rVV10": 3.76, "HSE06": 4.81}}}}, "easiest_uniform_route": {"r²SCAN+rVV10": "with the layers changing roles or by the tetragonal structure (within 2 meV)", "note": "r²SCAN+rVV10 counts the second band with the layers changing roles. The other methods have only the first bands."}, "lowest_free_path_found": {"search": "PET-MAD relaxed 14 paths, towards 3 reversed states. The one that was kept, by its r²SCAN+rVV10 top, began as the route across the cation planes, taken by single rows of oxygen. It has 9 high summits in PET-MAD, of which r²SCAN+rVV10 refined 2. No path began from the second, lower band with the layers changing roles, which might have led to a lower one.", "barrier_meV_per_formula_unit": {"r²SCAN+rVV10": 50.4, "r²SCAN": 55.4, "PBEsol": 50.1, "LDA": 49.1, "HSE06": 61.0}, "PET-MAD": {"deepest_well_on_the_way_under_both_polar_states_meV_per_formula_unit": 9}, "r²SCAN+rVV10": {"barrier_eV_per_cell": 1.61, "barrier_over_the_lowest_uniform_one": 0.76, "rows_of_oxygen_at_the_top": {"under a fifth of the way": 4, "on their way": 4, "over four fifths of the way": 0}}, "top": {"r²SCAN+rVV10": {"a_b_c_A": [5.237, 5.007, 5.064], "volume_per_cation_site_A3": 33.2, "by_element": {"Dy": {"coordination": 6.2, "bond_A": 2.267, "bader_charge_e": 2.19}, "Hf": {"coordination": 6.6, "bond_A": 2.128, "bader_charge_e": 2.72}, "O": {"coordination": 3.3, "bond_A": 2.13, "bader_charge_e": -1.37}}, "mean_anion_shifts_from_fluorite_A": {"tetragonal_along_a": 0.343, "polar_along_c": 0.474, "antipolar_along_c": 0.476}}, "gap_eV": {"r²SCAN+rVV10": 3.93, "HSE06": 5.04}}}, "changes": {"from": "HfO2, stress-free", "the barrier to uniform reversal by the tetragonal structure, in meV per formula unit": {"r²SCAN+rVV10": -17.8, "r²SCAN": -17.7, "PBEsol": -16.8, "LDA": -18.1, "HSE06": -17.9, "methods_agree_on_the_sign": "yes"}, "the barrier to uniform reversal with the layers changing roles, in meV per formula unit": {"r²SCAN+rVV10": 2.9, "r²SCAN": 3.2, "PBEsol": 1.8, "HSE06": 4.3, "methods_agree_on_the_sign": "too close to tell among these, but there is no value in LDA"}, "the barrier to uniform reversal across the cation planes, in meV per formula unit": {"r²SCAN+rVV10": -5.2, "r²SCAN": -7.7, "PBEsol": -7.4, "LDA": -5.5, "HSE06": -9.4, "methods_agree_on_the_sign": "yes"}, "the barrier on the lowest free path found, in meV per formula unit": {"r²SCAN+rVV10": -10.5, "r²SCAN": -10.0, "PBEsol": -9.9, "LDA": -10.6, "methods_agree_on_the_sign": "yes"}, "the polarisation that reverses by the tetragonal structure, in μC/cm²": {"r²SCAN+rVV10": -4.8, "r²SCAN": -4.7, "PBEsol": -4.8, "LDA": -5.1, "methods_agree_on_the_sign": "yes"}, "the polarisation that reverses across the cation planes, in μC/cm²": {"r²SCAN+rVV10": -1.1, "r²SCAN": -1.0, "PBEsol": -0.7, "LDA": -0.6, "methods_agree_on_the_sign": "yes"}}, "r²SCAN+rVV10_structure_at_the_top_by_the_tetragonal_structure": {"cell_A": [[10.413, 0.0, 0.0], [0.0, 10.15, 0.0], [0.0, 0.0, 10.158]], "fractional_positions": {"Dy": "0.9906 0.0073 0.0243; 0.2505 0.5077 0.2734", "Hf": "0.9941 0.0034 0.5271; 0.0152 0.2505 0.2709; 0.0009 0.2583 0.7747; 0.9929 0.5129 0.0285; 0.9929 0.5015 0.5255; 0.0092 0.7526 0.2728; 0.0018 0.7485 0.7780; 0.2481 0.9993 0.2702; 0.2565 0.9985 0.7669; 0.2378 0.2375 0.0037; 0.2433 0.2441 0.5241; 0.2603 0.5074 0.7782; 0.2452 0.7558 0.0187; 0.2386 0.7385 0.5245; 0.4955 0.0038 0.0195; 0.4888 0.9958 0.5158; 0.5089 0.2390 0.2829; 0.4982 0.2498 0.7732; 0.5161 0.5115 0.0159; 0.4966 0.4999 0.5227; 0.5107 0.7391 0.2765; 0.5037 0.7520 0.7677; 0.7609 0.0066 0.2843; 0.7566 0.0089 0.7743; 0.7368 0.2475 0.0351; 0.7467 0.2469 0.5328; 0.7598 0.5018 0.2800; 0.7585 0.5080 0.7785; 0.7406 0.7607 0.0244; 0.7466 0.7489 0.5254", "O": "0.1456 0.1275 0.1440; 0.0992 0.1068 0.3858; 0.1502 0.1019 0.6320; 0.1109 0.1263 0.8848; 0.1105 0.3719 0.1246; 0.1586 0.3494 0.3807; 0.0839 0.3472 0.6176; 0.1592 0.3633 0.8664; 0.1413 0.6290 0.1303; 0.1014 0.6171 0.3938; 0.1489 0.5989 0.6374; 0.1062 0.6162 0.8863; 0.1021 0.8689 0.1433; 0.1656 0.8581 0.3825; 0.0847 0.8499 0.6265; 0.1531 0.8648 0.8774; 0.3922 0.1672 0.1345; 0.3531 0.1300 0.3928; 0.3991 0.1268 0.6439; 0.3537 0.1258 0.8868; 0.4120 0.3846 0.3780; 0.3428 0.3773 0.6393; 0.3997 0.3797 0.9113; 0.4015 0.6209 0.1445; 0.3652 0.6422 0.4045; 0.3982 0.6247 0.6519; 0.3595 0.6341 0.8979; 0.3361 0.9077 0.1112; 0.4143 0.8956 0.3587; 0.3401 0.8798 0.6213; 0.4050 0.8874 0.8717; 0.6384 0.1118 0.1546; 0.6088 0.1140 0.4063; 0.6450 0.1313 0.6594; 0.5972 0.1419 0.9079; 0.5807 0.3684 0.1448; 0.6611 0.3613 0.3927; 0.5924 0.3763 0.6487; 0.6572 0.3890 0.9037; 0.6535 0.6191 0.1470; 0.6090 0.6113 0.3981; 0.6486 0.6259 0.6498; 0.6090 0.6382 0.8955; 0.5794 0.8557 0.1272; 0.6584 0.8588 0.3817; 0.5910 0.8718 0.6343; 0.6481 0.8902 0.8946; 0.8820 0.1432 0.1607; 0.8550 0.1296 0.4117; 0.8991 0.1300 0.6548; 0.8457 0.1440 0.8987; 0.8429 0.3925 0.1294; 0.9112 0.3863 0.3794; 0.8422 0.3866 0.6382; 0.9126 0.3973 0.8802; 0.8977 0.6328 0.1576; 0.8542 0.6283 0.4066; 0.8973 0.6311 0.6530; 0.8546 0.6346 0.9072; 0.8357 0.8866 0.1390; 0.9108 0.8867 0.3805; 0.8358 0.8945 0.6248; 0.8934 0.8811 0.8733"}}, "notes_on_the_results": {"doubts": ["In LDA the band with the layers changing roles settled on another way than in r²SCAN+rVV10, so its top (58.7 meV per formula unit) isn't counted as this route's barrier."]}, "run_times": ["tighter r²SCAN+rVV10 relaxations of the phases in our DFT code, 15 runs (95 atoms): 101 to 534 s each on 8 vCPUs (Intel Xeon).", "one route's r²SCAN+rVV10 relaxations and elastic bands in our DFT code, with starts and steps from PET-MAD, 5 runs (95 atoms): 1,006 to 3,890 s each on 8 vCPUs (AMD EPYC, Intel Xeon).", "a search for paths with PET-MAD, and its r²SCAN+rVV10 saddles in our DFT code, 2 runs (95 atoms): 1,315 to 1,754 s each on 16 vCPUs (AMD EPYC).", "r²SCAN+rVV10 single points in our DFT code, with a search for lower electronic states and Bader charges (95 atoms): 1,005 s on 16 vCPUs (AMD EPYC).", "the phases, bands and saddle relaxed again in r²SCAN, in our DFT code, with steps from PET-MAD (95 atoms): 6,429 s on 8 vCPUs (Intel Xeon).", "tighter r²SCAN relaxations of the phases in our DFT code (95 atoms): 2,635 s on 8 vCPUs (Intel Xeon).", "r²SCAN single points in our DFT code, with a search for lower electronic states (95 atoms): 464 s on 16 vCPUs (AMD EPYC).", "the phases, bands and saddle relaxed again in PBEsol, in our DFT code, with steps from PET-MAD (95 atoms): 2,310 s on 8 vCPUs (Intel Xeon).", "tighter PBEsol relaxations of the phases in our DFT code (95 atoms): 577 s on 8 vCPUs (Intel Xeon).", "PBEsol single points in our DFT code, with a search for lower electronic states (95 atoms): 421 s on 16 vCPUs (Intel Xeon 6975P-C).", "the phases, bands and saddle relaxed again in LDA, in our DFT code, with steps from PET-MAD (95 atoms): 5,075 s on 8 vCPUs (Intel Xeon).", "tighter LDA relaxations of the phases in our DFT code (95 atoms): 520 s on 8 vCPUs (Intel Xeon).", "LDA single points in our DFT code, with a search for lower electronic states (95 atoms): 440 s on 16 vCPUs (Intel Xeon).", "HSE06 single points in our DFT code, with a search for lower electronic states, 2 runs (95 atoms): 83 to 96 s each on one H100.", "r²SCAN+rVV10 single points in our DFT code, with a search for lower electronic states and Berry phases (95 atoms): 2,419 s on 16 vCPUs (AMD EPYC).", "r²SCAN single points in our DFT code, with a search for lower electronic states and Berry phases (95 atoms): 3,117 s on 16 vCPUs (Intel Xeon).", "PBEsol single points in our DFT code, with a search for lower electronic states and Berry phases (95 atoms): 2,049 s on 16 vCPUs (Intel Xeon).", "LDA single points in our DFT code, with a search for lower electronic states and Berry phases (95 atoms): 2,248 s on 16 vCPUs (Intel Xeon).", "r²SCAN+rVV10 single points in our DFT code, with a search for lower electronic states, 3 runs (95 atoms): 197 to 486 s each on 16 vCPUs (Intel Xeon)."]}